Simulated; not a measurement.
{"formula": "K3CoF6", "space_group": "C2/m", "property": "infrared spectrum", "method": {"name": "r²SCAN+U (U = 2.3 eV on Co), from the harmonic vibrations at Γ and the Born charges, with those charges from Berry phases, and with the electronic permittivity in HSE06", "program": "dft", "known_error": "In our tests of r²SCAN on 200 measured infrared and Raman lines of 41 crystals, half of the frequencies were within 1.6% and nine in ten within 7%, soft ones worst, but no intensity was compared with a measurement; none of those tests was on a magnet."}, "notes": ["In our tests HSE06's electronic permittivity was 5% below the measured one in MnO, and 7 to 25% below PBEsol+U's in four oxides.", "By symmetry, the optical modes are 7Ag + 5Bg, seen in Raman spectra alone; and 6Au + 9Bu, seen in infrared spectra alone.", "Only a few kinds of bond are examined in naming a mode's motion, so it may also stretch others.", "The lines are at their harmonic, transverse frequencies. Stability away from Γ wasn't calculated. Intensities are areas, averaged over directions and for a mole of the formula as it's written. A relative one has the largest as 100, and is null where symmetry forbids the line. Brackets give the direction of the field that is absorbed. Only the main shares of the kinetic energy are given.", "The remaining notes are on the crystal's structure and ground state.", "In our tests on five chlorides and bromides, the gap in r²SCAN with a U was up to 1.5 eV too narrow. We have tested no fluoride, whose gap may be several eV too narrow.", "r²SCAN+U can choose the wrong magnetic order, or give one to a crystal that really has none.", "With a U, an order of the d orbitals can distort a crystal far more than it really does."], "caution": "Some of these results are doubtful; see the notes after them.", "structure": {"cell": {"a": 10.35, "b": 6.025, "c": 6.216, "beta": 122.82}, "sites": [["K", "2a", 0, 0, 0], ["K", "4i", 0.2415, 0, 0.7308], ["Co", "2d", 0, 0.5, 0.5], ["F", "4i", 0.2909, 0, 0.1975], ["F", "8j", 0.055, 0.2738, 0.349]], "relaxed_in": "r²SCAN+U (U = 2.3 eV on Co)", "starting_structure": "a calculated one from the Materials Cloud three-dimensional crystals database, as copied in the data set Massive Atomic Diversity"}, "values": {"infrared_active_lines": 15, "strongest_line_cm-1": 484, "its_intensity_km_per_mol": 432, "total_intensity_km_per_mol": 2017, "highest_polar_longitudinal_frequency_cm-1": 556, "lines": [{"frequency_cm-1": 19, "symmetry": "Bg", "relative_intensity": null, "raman_active": true, "kinetic_energy": "F 72%, K 28%", "motion": "turns CoF₆ groups"}, {"frequency_cm-1": 64, "symmetry": "Bg", "relative_intensity": null, "raman_active": true, "kinetic_energy": "F 87%", "motion": "turns CoF₆ groups"}, {"frequency_cm-1": 82, "symmetry": "Au (∥ b)", "relative_intensity": 27, "raman_active": false, "kinetic_energy": "K 51%, F 46%"}, {"frequency_cm-1": 110, "symmetry": "Ag", "relative_intensity": null, "raman_active": true, "kinetic_energy": "K 78%, F 22%"}, {"frequency_cm-1": 112, "symmetry": "Bu (⊥ b)", "relative_intensity": 33, "raman_active": false, "kinetic_energy": "K 68%, F 26%"}, {"frequency_cm-1": 113, "symmetry": "Bg", "relative_intensity": null, "raman_active": true, "kinetic_energy": "F 59%, K 41%"}, {"frequency_cm-1": 129, "symmetry": "Ag", "relative_intensity": null, "raman_active": true, "kinetic_energy": "F 70%, K 30%", "motion": "turns CoF₆ groups"}, {"frequency_cm-1": 134, "symmetry": "Au (∥ b)", "relative_intensity": 2, "raman_active": false, "kinetic_energy": "F 54%, K 46%"}, {"frequency_cm-1": 142, "symmetry": "Ag", "relative_intensity": null, "raman_active": true, "kinetic_energy": "K 91%"}, {"frequency_cm-1": 143, "symmetry": "Bu (⊥ b)", "relative_intensity": 12, "raman_active": false, "kinetic_energy": "K 80%"}, {"frequency_cm-1": 151, "symmetry": "Bu (⊥ b)", "relative_intensity": 11, "raman_active": false, "kinetic_energy": "K 69%, F 31%"}, {"frequency_cm-1": 168, "symmetry": "Au (∥ b)", "relative_intensity": 18, "raman_active": false, "kinetic_energy": "F 65%, K 31%"}, {"frequency_cm-1": 185, "symmetry": "Bg", "relative_intensity": null, "raman_active": true, "kinetic_energy": "F 82%, K 18%", "motion": "stretches Co–F antisymmetrically"}, {"frequency_cm-1": 192, "symmetry": "Bu (⊥ b)", "relative_intensity": 31, "raman_active": false, "kinetic_energy": "K 68%, F 25%"}, {"frequency_cm-1": 195, "symmetry": "Au (∥ b)", "relative_intensity": 2, "raman_active": false, "kinetic_energy": "F 76%, K 24%", "motion": "bends CoF₆ groups"}, {"frequency_cm-1": 198, "symmetry": "Bu (⊥ b)", "relative_intensity": 3, "raman_active": false, "kinetic_energy": "F 76%, K 19%", "motion": "bends CoF₆ groups"}, {"frequency_cm-1": 242, "symmetry": "Bg", "relative_intensity": null, "raman_active": true, "kinetic_energy": "F 100%", "motion": "bends CoF₆ groups"}, {"frequency_cm-1": 244, "symmetry": "Ag", "relative_intensity": null, "raman_active": true, "kinetic_energy": "F 99%", "motion": "bends CoF₆ groups"}, {"frequency_cm-1": 263, "symmetry": "Ag", "relative_intensity": null, "raman_active": true, "kinetic_energy": "F 100%", "motion": "bends CoF₆ groups"}, {"frequency_cm-1": 272, "symmetry": "Au (∥ b)", "relative_intensity": 7, "raman_active": false, "kinetic_energy": "F 55%, Co 37%", "motion": "bends CoF₆ groups"}, {"frequency_cm-1": 283, "symmetry": "Bu (⊥ b)", "relative_intensity": 14, "raman_active": false, "kinetic_energy": "F 55%, Co 36%", "motion": "bends CoF₆ groups"}, {"frequency_cm-1": 285, "symmetry": "Bu (⊥ b)", "relative_intensity": 15, "raman_active": false, "kinetic_energy": "F 64%, Co 32%", "motion": "bends CoF₆ groups"}, {"frequency_cm-1": 378, "symmetry": "Ag", "relative_intensity": null, "raman_active": true, "kinetic_energy": "F 100%", "motion": "stretches Co–F antisymmetrically"}, {"frequency_cm-1": 435, "symmetry": "Bu (⊥ b)", "relative_intensity": 93, "raman_active": false, "kinetic_energy": "F 66%, Co 33%", "motion": "stretches Co–F antisymmetrically"}, {"frequency_cm-1": 473, "symmetry": "Bu (⊥ b)", "relative_intensity": 96, "raman_active": false, "kinetic_energy": "F 69%, Co 30%", "motion": "stretches Co–F antisymmetrically"}, {"frequency_cm-1": 484, "symmetry": "Au (∥ b)", "relative_intensity": 100, "raman_active": false, "kinetic_energy": "F 66%, Co 34%", "motion": "stretches Co–F antisymmetrically"}, {"frequency_cm-1": 522, "symmetry": "Ag", "relative_intensity": null, "raman_active": true, "kinetic_energy": "F 100%", "motion": "stretches Co–F symmetrically"}]}, "ground_state": {"method": "r²SCAN+U", "program": "dft", "energy_above_hull_meV_per_atom": 6, "magnetic_order": "antiferromagnetic"}, "notes_on_the_results": {"notes": ["The second strongest line, at 473 cm⁻¹, is 96% as strong as the strongest, so a small error could make them change places.", "The Born charges, as means over directions and each element's atoms, are 1.20 for K, 2.94 for Co and −1.09 for F. A line's dipole needn't follow from the mean Born charges, since their principal values run from −1.70 to −0.77 for F.", "The lowest vibration at Γ, at 19 cm⁻¹, is too near zero to tell whether the crystal would distort.", "The remaining notes are on the crystal's structure and ground state.", "The crystal's relaxation began in space group Fm-3m with 10 atoms in the primitive cell, and didn't keep that symmetry.", "The crystal lies 6 meV per atom above another structure of this formula, one built by analogy with a form of Na₃NiF₆, in space group P2_1/c."]}, "run_times": {"this_property": ["r²SCAN+U finite-difference Γ-point phonons with their ground state (20 atoms, 64 k-points, spin-polarised): 5.3 min on 16 vCPUs (AMD EPYC).", "r²SCAN+U single point with Berry-phase polarisation, 19 runs (20 atoms, 75 k-points, spin-polarised): 14 to 59 s each on 16 vCPUs (AMD EPYC), summing to 11 min.", "HSE06 single point (20 atoms, 15 k-points, spin-polarised): 4.6 min on 16 vCPUs (AMD EPYC).", "HSE06 DFPT permittivity and Born charges with their ground state (20 atoms, 15 k-points, further k-points of its own for the field's response, spin-polarised): 96 s on 32 vCPUs (AMD EPYC).", "Together these used 6.4 vCPU-hours."]}}